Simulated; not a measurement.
{"molecule": "CrOF4", "what": "The cross section and rate for the ionisation of tetrafluorooxochromium by electrons, with its polarisability, in the gas", "formula": "CrF4O", "about": "Each species is calculated as one molecule in vacuum, in its lowest form found. Molecules are chosen to fill series, and some have never been made.", "series": ["The ions of MOF4, in the gas", "The ions of Cr(O)X4, in the gas", "The ions of CrOFₙ, in the gas"], "method": {"structure": "The lowest form found of the neutral, a singlet, from starts that the learned potential OrbMol-v2 proposed. It was relaxed in ωB97X-D3(BJ), in PySCF.", "cross_section": "The binary-encounter-Bethe (BEB) model of Kim and Rudd (Phys. Rev. A 50, 3954), a formula with no fitted constant, on the binding and kinetic energies of Hartree–Fock orbitals from PySCF 2.15.1. Those are in def2-TZVP. The level with the largest share (71%) of the orbital that ωB97X-D3(BJ)'s ion lacks is moved to ωB97M-V's vertical ionisation energy, as is any that lies above that, and the others keep Hartree–Fock's energies, which are often too deep. The rates depend strongly on those levels, so they're rougher than the peak. It's the total over all the ions that a collision gives, but leaves out excitation followed by autoionisation. Orbitals of like energies are listed together. Atoms beyond Ne have that basis uncontracted, and SBKJC core potentials, after Huo and Kim (Chem. Phys. Lett. 319, 576). Ionisation from those cores is left out.", "on_G₀W₀'s_levels": "The same sum, on ωB97X-D3(BJ)'s orbitals in that basis, with their binding energies from PySCF's G₀W₀ (density-fitted, by analytic continuation), and with no level moved. Each estimates a band of the photoelectron spectrum, without spin–orbit coupling, though beyond about 20 eV a real band often breaks up into satellites. Levels that DFT puts deeper than 40 eV only keep DFT's energies, and are marked so. A level's make-up is Löwdin's, in the free atoms' orbitals.", "dipole_and_polarisability": "ωB97M-V without its VV10 term, in PySCF, with all electrons in x2c-TZVPPall and diffuse functions. The polarisability is the electronic part alone, from the dipole in small static fields."}, "checks_against_measurements": ["On 1 measured peak cross section of a transition metal's compound, BEB on Hartree–Fock's levels is off by 0.30 Å² (2.0%), but that is too few to judge. BEB on G₀W₀'s levels is off by 9.7%.", "The rates, and the cross sections away from the peak, aren't checked.", "On 23 measured first photoelectron bands of transition metals' compounds (mostly closed shells), G₀W₀ is off by a mean of 0.25 eV (2.6%) and at most 0.7 eV, which passes the limit of 5% that was set beforehand. Their deeper levels aren't checked.", "On 16 measured polarisabilities (of hydrides, halides, three metallocenes and OsO4), ωB97M-V is off by a mean of 0.31 Å³ (3.6%), which passes the limit of 6% that was set beforehand, as do its trends. It had no case like this one, so this counts as unchecked."], "doubts": ["Some of these results are doubtful; see the notes after them."], "vertical_ionisation_energy_eV": {"ωB97M-V": 14.41, "PBE0-D3(BJ)": 14.03, "r²SCAN-D4": 13.58, "B2GP-PLYP-D3(BJ)": 16.9, "CCSD(T)": 14.35}, "Hartree–Fock_orbitals_[binding_eV,kinetic_eV,electrons]": [[17.4, 83.1, 4], [17.4, 94.5, 2, "moved to the ionisation energy"], [18.1, 89.1, 6], [19.2, 81.3, 6], [19.8, 78.5, 2], [21.3, 80.7, 6], [21.8, 98.3, 4], [39.0, 90.5, 2], [43.8, 107.4, 8], [72.9, 86.1, 6], [108.6, 47.3, 2], [566.0, 794.8, 2], [716.8, 1013.5, 8]], "BEB_cross_section_Å²": {"15 eV": 0.0155, "20 eV": 0.393, "30 eV": 2.55, "50 eV": 5.22, "70 eV": 6.49, "100 eV": 7.24, "200 eV": 7.0, "500 eV": 4.82, "1000 eV": 3.13}, "its_peak": {"eV": 128, "Å²": 7.39}, "BEB_rate_coefficient_for_Maxwellian_electrons_m³_per_s": {"kT = 2 eV": {"value": 7.3e-18, "with_the_methods'_highest_and_lowest_ionisation_energies": [4.6e-18, 9.6e-18]}, "kT = 3 eV": {"value": 1.6e-16, "with_the_methods'_highest_and_lowest_ionisation_energies": [1.3e-16, 1.8e-16]}, "kT = 5 eV": {"value": 2.4e-15, "with_the_methods'_highest_and_lowest_ionisation_energies": [2.1e-15, 2.6e-15]}, "kT = 10 eV": {"value": 2.4e-14, "with_the_methods'_highest_and_lowest_ionisation_energies": [2.3e-14, 2.5e-14]}}, "on_G₀W₀'s_levels": {"G₀W₀_levels_[binding_eV,kinetic_eV,electrons,make-up]": [[14.4, 97.0, 2, "100% F 2p"], [14.8, 87.6, 4, "75% F 2p, 24% O 2p"], [15.3, 90.1, 6, "95% F 2p"], [16.4, 81.8, 6, "81% F 2p"], [17.0, 80.9, 2, "72% F 2p, 20% O 2p"], [17.9, 83.1, 2, "70% F 2p, 29% Cr 3d"], [18.2, 89.1, 4, "40% Cr 3d, 31% F 2p"], [18.4, 101.9, 4, "50% F 2p, 30% Cr 3d"], [32.1, 91.8, 2, "83% O 2s"], [36.9, 108.9, 8, "92% F 2s"], [61.2, 84.2, 6, "97% Cr 3p", "DFT's"], [91.3, 46.2, 2, "97% Cr 3s", "DFT's"], [527.9, 793.8, 2, "100% O 1s", "DFT's"], [674.9, 1012.9, 8, "100% F 1s", "DFT's"]], "BEB_cross_section_Å²": {"15 eV": 0.0251, "20 eV": 1.26, "30 eV": 4.06, "50 eV": 7.16, "70 eV": 8.54, "100 eV": 9.26, "200 eV": 8.68, "500 eV": 5.86, "1000 eV": 3.76}, "its_peak": {"eV": 118, "Å²": 9.34}, "BEB_rate_coefficient_for_Maxwellian_electrons_m³_per_s": {"kT = 2 eV": 2.2e-17, "kT = 3 eV": 4e-16, "kT = 5 eV": 4.7e-15, "kT = 10 eV": 3.8e-14}, "agreement": "Its first level, at 14.36 eV, is within 1% of ωB97M-V's vertical ionisation energy. Its peak is 26% above that on Hartree–Fock's levels, and its rate at kT = 3 eV is 149% above theirs."}, "in_ωB97M-V": {"dipole_moment_D": 1.15, "mean_polarisability_Å³": 6.4}, "atoms_in_ωB97X-D3(BJ)_Å": "Cr 0.000 0.000 0.000; O -0.622 -0.634 1.209; F -1.318 0.379 -1.039; F 0.319 -1.305 -1.075; F 1.691 0.001 0.316; F 0.051 1.683 0.354", "notes_on_the_results": {"doubts": ["The double hybrid lies 2.49 eV outside the other functionals' range for the vertical ionisation energy. Either side may be wrong, as where one determinant describes a species badly.", "In the reference determinant of CCSD(T), CrOF4⁺ at the neutral's structure is a mixture of spins (⟨S²⟩ is 0.93, against 0.75 for a pure doublet), which makes CCSD(T) and B2GP-PLYP-D3(BJ) less sure."]}, "run_times": ["ωB97X-D3(BJ) relaxations of a neutral species, with its vibrations, and its single points in four functionals and with spin–orbit coupling, and its ions at that structure, its Hartree–Fock orbitals and its dipole in small fields, in PySCF (6 atoms): 853 s on 4 vCPUs (AMD EPYC).", "ωB97X-D3(BJ) single points of a neutral and its cation, with the neutral's Hartree–Fock orbitals and G0W0 levels, in PySCF (6 atoms): 78 s on 4 vCPUs (AMD EPYC)."]}